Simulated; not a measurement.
{"film": "amorphous InGaZnO₄ (cooled at 3 K/ps)", "defect": "one added H", "method": "Plane-wave PAW DFT in VASP 6.6.1, with the potentials In_d, Ga_d_GW, Zn, O and H, at 450 eV, in a periodic amorphous cell of about 72 metal atoms, made self-consistent at the one k-point (¼, ¼, ¼). Each run begins with a rough one in PBEsol, which in a charged cell gives a BRMIX warning, as it starts from neutral atoms. Every run is a single point at a structure that r²SCAN relaxed in our DFT code, in a cell that a learned potential had quenched. A defect's structure is a minimum from a search about one site. It needn't be the lowest there, nor its charge the stable one. The cell has one defect for about 100 O, and a uniform background cancels any charge. Its O are matched to the perfect film's by the least movement, which also names any vacant site, and a distance from the defect is from the nearest of that site and its H. r²SCAN and LAK are meta-GGAs, and HSE06 is a screened hybrid. A shift is a core electron's binding energy, as XPS sees it, less its element's mean in the perfect cell. An initial-state shift has no hole, and is that of the depth of r²SCAN's 1s level, for the metals too. A shift with the hole comes from the cost in total energy of taking an electron from one atom's O 1s, In 3d, Ga 2p or Zn 2p shell and out of the cell, while the valence electrons relax, without spin, and the atoms and the other core electrons are held. That cost less the 1s level's depth is set against its mean over eight O, or two atoms of that metal, drawn at random from the perfect cell, and the difference is added to the initial-state shift. A defect's cell is aligned with the perfect one on the levels of the half of the atoms that lie furthest from the defect. The atoms described are any hydroxyl's O, the nearest metal to any H on metal and, where electrons are trapped, the nearby metal or pair of metals whose spheres gain most s electrons in r²SCAN. Beside an H, those must also match the metals that hold the electrons in our DFT code. If that leaves no O or no metal, the most changed one is added, which is that within 4 Å whose 1s level the defect moves most, up or down. In, Ga and Zn count as bonded to O within 2.65, 2.35 and 2.5 Å, and to H within 2.45, 2.2 and 2.25, and H to O within 1.3.", "film's_making": "The film is modelled by 8 cubic, periodic and stoichiometric cells of 168 atoms, with no surface and no hydrogen of their own. A learned potential cooled each from a melt, at 3 K/ps from 1,900 to 700 K, at no pressure. r²SCAN relaxed the cells to zero pressure, though a cube keeps a shear stress of about 1 GPa, and aged them: it put a vacancy (neutral, and +2) or a proton at each O, or a hydride beside each metal atom, relaxed, undid that and relaxed again, and kept any form that was over 0.04 eV lower with no O–O or metal–metal bond. A wider search can still find lower ones. A sputtered or ALD film isn't made so, and its structure may differ.", "known_errors": "An initial-state shift can have the wrong sign beside a defect: in our first 450 or so defects, r²SCAN's hole added 0.4 to 1.0 eV at a hydroxyl, and took 0.3 to 1.0 eV from a metal with trapped electrons, 0.2 ± 0.1 from a hydride's metal and 0.1 ± 0.2 from an O beside a vacancy. Beside a charged defect that was alone, with no free carriers, the shifts would be roughly 0.2 eV higher for each positive charge and lower for each negative one, which can be 100% of them, and that isn't added. The few drawn atoms leave the zero of the shifts with a hole unsure by about 0.04 eV, or 8% of a shift of 0.5 eV. In five defects' cells, a cutoff of 600 eV or four k-points moved r²SCAN's shifts by at most 0.01 eV, or 2% of their mean size. Between gases, such shifts were within about 5% of those of PySCF with all electrons, though each metal had only two or three gases. No larger cell was tried, and no second code has repeated a film.", "lab_check": "Against hydroxyls' measured O 1s shifts in eight crystalline hydroxides and oxyhydroxides, r²SCAN's were 14% (0.16 eV) off on average, mostly too small, which passes our bar of 25%. LAK's and HSE06's were 12% off. In amorphous InGaZnO₄, ZnGa₂O₄ and ZnAl₂O₄, seven separations of O 1s from a metal's line, less the same in that metal's own oxide, were 92% (0.23 eV) off in r²SCAN, which misses that bar, though the sources themselves scatter by 0.1 to 0.3 eV. The shifts of metal–metal bonds in GaSe and InSe had the right sign and were 33% too small, but are too few for a test. No shift at a vacancy or a hydride was checked.", "series": "XPS shifts: added H atoms in amorphous InGaZnO₄ (cooled at 3 K/ps)", "cell": {"name": "cell 1, site 120", "atoms_with_no_defect": "In24 Ga24 Zn24 O96", "side_Å": 12.86, "film's_density_g/cm³": 5.88}, "charge": "−1", "hydrogen_is": "a hydroxyl", "atoms_within_4_Å_of_the_defect_or_described_below,_by_their_numbers_in_this_cell,_xyz_in_Å": "H 168: 0.00 0.00 0.00; O 86: 0.75 0.45 0.47; O 107: -0.86 -1.14 -1.15; O 120: -0.85 1.66 -1.62; In 14: 1.97 -1.52 0.29; Zn 61: 0.16 1.28 2.21; In 11: 1.08 2.21 -0.76; O 75: -0.06 -2.26 1.29; Ga 40: -1.32 0.05 -2.48; Zn 59: -2.22 1.72 -0.19; In 13: -2.08 -1.98 0.33; O 88: -2.80 0.09 0.75; O 103: 2.10 -1.24 -1.83; O 151: -1.46 2.26 1.68; In 1: 0.36 -2.43 -2.34; Ga 25: 0.53 -1.78 2.95; O 159: -0.09 -0.15 3.52; O 126: 2.31 -1.65 2.40; O 134: 1.55 -3.44 -0.61; O 117: 2.74 1.87 -1.91; O 119: -0.39 -0.95 -3.72; O 118: 1.93 3.32 0.79; In 20: 4.57 -0.22 -0.17", "about_this_form": ["A wider search in r²SCAN has since found a lower form at this site and charge.", "In r²SCAN this form's highest filled level lies over the conduction edge or within 0.3 eV of it, so in a larger cell the band may take its electrons.", "Its H is bonded as at charge +1, and metals nearby trap the two further electrons. Except in Ga-rich films with no In, such forms nearly always lie over their site's form at +1 in HSE06, even with the Fermi level at the conduction edge."], "atoms": [{"line": "O 1s of atom 86", "is": "a hydroxyl's O", "neighbours_(and_how_many_O_each_metal_has)": "Zn at 2.02 Å (4 O), In at 2.17 Å (5 O), In at 2.32 Å (5 O); H at 0.990 Å", "from_the_defect_Å": 0.99, "in_the_perfect_film": "Zn at 1.89 Å (4 O), In at 2.04 Å (6 O), In at 2.04 Å (5 O)", "moved_from_there_Å": 0.29, "initial-state_shift_in_r²SCAN_eV": 1.29, "of_which_the_change_from_the_perfect_film_eV": 1.77, "shift_with_the_hole_eV": {"r²SCAN": 1.72, "LAK": 1.85, "HSE06": 1.74}}, {"line": "In 3d of atom 20", "is": "a metal with a share of the trapped electrons", "neighbours": "O at 2.19, 2.31, 2.32 and 2.33 Å; nearest metal In at 2.95 Å", "from_the_defect_Å": 4.58, "in_the_perfect_film": "O at 2.09, 2.14, 2.16, 2.17 and 2.23 Å; nearest metal Zn at 2.89 Å", "moved_from_there_Å": 0.23, "s_electrons_gained_in_r²SCAN": 0.21, "initial-state_shift_in_r²SCAN_eV": 0.48, "of_which_the_change_from_the_perfect_film_eV": -0.11, "shift_with_the_hole_eV": {"r²SCAN": -0.28, "LAK": -0.27, "HSE06": -0.37}}, {"line": "In 3d of atom 14", "is": "a metal with a share of the trapped electrons", "neighbours": "O at 2.13, 2.14, 2.16, 2.32 and 2.38 Å; nearest metal In at 2.95 Å", "from_the_defect_Å": 2.51, "in_the_perfect_film": "O at 2.04, 2.14, 2.15, 2.16, 2.23 and 2.40 Å; nearest metal Ga at 2.92 Å", "moved_from_there_Å": 0.76, "s_electrons_gained_in_r²SCAN": 0.06, "initial-state_shift_in_r²SCAN_eV": 0.31, "of_which_the_change_from_the_perfect_film_eV": 0.58, "shift_with_the_hole_eV": {"r²SCAN": -0.28, "LAK": -0.32, "HSE06": -0.36}}], "other_atoms_within_4_Å": {"columns": "the atom (and its neighbours), its distance from the defect in Å, its initial-state shift in r²SCAN, and the change in that from the perfect film, in eV", "rows": ["O 107 (In2Ga, was In3Ga) 1.84 -0.11 -0.32", "O 120 (InGaZn2) 2.47 0.53 0.15", "Zn 61 (4 O) 2.56 0.35 0.47", "In 11 (5 O) 2.57 0.26 0.49", "O 75 (In3Ga) 2.61 -0.32 -0.10", "Ga 40 (4 O) 2.81 0.09 -0.08", "Zn 59 (4 O) 2.81 0.42 0.12", "In 13 (6 O) 2.89 -0.36 -0.12", "O 88 (In2Zn) 2.90 -0.40 0.02", "O 103 (In2Zn2) 3.05 -0.51 -0.65", "O 151 (InGaZn2) 3.17 0.59 0.13", "In 1 (6 O) 3.39 0.02 -0.36", "Ga 25 (4 O) 3.49 -0.18 -0.09", "O 159 (InGaZn) 3.52 -0.15 0.03", "O 126 (InGa2) 3.72 0.29 0.24", "O 134 (In3Zn) 3.82 -0.35 -0.24", "O 117 (InZn2) 3.83 -0.29 -0.03", "O 119 (InGa2) 3.86 0.05 -0.17", "O 118 (InGaZn) 3.92 -0.04 0.32"]}, "initial-state_shifts_in_r²SCAN_of_the_cell's_95_O_other_than_a_hydroxyl's": {"mean_change_from_the_perfect_film_of_the_12_within_4_Å_eV": -0.05, "greatest_eV": {"here": 0.8, "at_the_same_sites_in_the_perfect_film": 0.87}, "number_over_+0.8_eV": {"here": 1, "at_the_same_sites_in_the_perfect_film": 1}}, "rough_addition_to_the_shifts_beside_the_defect_if_it_were_alone,_with_no_background_or_free_carriers,_as_a_point_charge_in_the_film's_calculated_static_permittivity_eV": -0.21, "mean_seconds_for_one_hole_on_16_vCPUs,_with_the_last_two_starting_from_r²SCAN's_orbitals": {"the start in PBEsol": 222, "r²SCAN": 396, "LAK": 461, "HSE06": 2713}, "run_times": ["r²SCAN ground state, with core levels and field gradients, in VASP, 2 runs (168 to 169 atoms): 471 to 716 s each on 16 vCPUs (AMD EPYC, Intel Xeon).", "single points with a core hole in r²SCAN, then LAK, then HSE06, in VASP, 3 runs (169 atoms): 3,208 to 4,305 s each on 16 vCPUs (AMD EPYC, Intel Xeon).", "LAK ground state, with core levels and field gradients, in VASP (169 atoms): 931 s on 16 vCPUs (AMD EPYC).", "HSE06 ground state, with core levels and field gradients, in VASP (169 atoms): 3,996 s on 16 vCPUs (Intel Xeon)."]}